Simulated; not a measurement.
{"formula": "Ba4LaPu3O12", "space_group": "C2/m", "property": "orbital make-up of the electronic states", "method": {"name": "r²SCAN+U (U = 1 eV on Pu), with Löwdin's projections of the states", "program": "dft", "known_error": "We haven't tested it with a U on an f shell, and without a U another choice of orbitals often changes a share by 10 to 60% of itself, and typically moves a centre by 0.1 eV, or by 0.3 for an early metal's d and 0.7 for a metal's p."}, "notes": ["The DFT code projects the states on free atoms' orbitals, made orthogonal by Löwdin's method, and our own script averages over energy, so counts and shares are approximate.", "A shell's centre is the mean energy of the middle 80% of its filled states, over all its element's atoms, and its marks are the means around their 10% and 90% points. Its count includes its share of the bonds, so a formally empty shell has one too.", "What a shell has below the lowest energy that is counted, as in the 2s bands of N, O and F, is left out, so its count can be short.", "Energies are from the valence-band top, and states are counted down to −12 eV, or −17 for Ba 5p. A shell may have gaps between its marks, so its centre is a mean and needn't be a level. Weight in a distant band can pull a mark far out, and the centre too.", "The U lowers the filled states of the shell that it acts on and raises the empty ones, so these figures depend on its size.", "In reality the 5f states of Pu are much changed by spin–orbit coupling and by correlation, which are left out, so their figures are only a rough guide.", "The shares of the highest filled and the lowest empty state are means over any states that are degenerate with them. Those within 0.3 eV can differ, since a flatter band nearby can outweigh that state.", "The rest of the states lies in shells that aren't named, such as most elements' outer s, or in no orbital, as between the atoms. Most metals' empty p shells aren't projected on, so their neighbours' counts and shares take in part of that weight.", "The empty d shell of Ba is projected on for the shares, and not for the counts.", "The d shells of Ba, La and Pu are wide enough to take in part of the neighbours' states, so their weight in the filled states can be too high.", "The f shell of La is empty in the free atom, so its count is mixed in from other states, and its weight in the filled states depends much on the projection.", "These states are calculated without spin–orbit coupling, which would split Ba 5p.", "The remaining notes are on the crystal's structure and ground state.", "With spin–orbit coupling a gap in r²SCAN+U is usually too narrow, so it needn't be nearer the real one than the gap without.", "r²SCAN+U can choose the wrong magnetic order, or give one to a crystal that really has none.", "With a U, an order of the f orbitals can distort a crystal far more than it really does."], "caution": "The crystal's structure or ground state is in some doubt; see the notes after the results.", "structure": {"cell": {"a": 8.791, "b": 12.549, "c": 7.658, "beta": 125.01}, "sites": [["Ba", "2a", 0, 0, 0], ["Ba", "2b", 0, 0.5, 0], ["Ba", "4f", 0.25, 0.25, 0.5], ["La", "2c", 0, 0, 0.5], ["Pu", "2d", 0, 0.5, 0.5], ["Pu", "4e", 0.25, 0.25, 0], ["O", "4g", 0, 0.2882, 0], ["O", "4i", 0.3047, 0, 0.5738], ["O", "8j", 0.0818, 0.133, 0.7564], ["O", "8j", 0.1583, 0.377, 0.7403]], "relaxed_in": "r²SCAN+U (U = 1 eV on Pu)", "starting_structure": "a calculated one from the Alexandria database"}, "values": {"filled_shells": {"Ba 5p": {"electrons_per_atom": 5.9, "centre_eV": -12.13, "lower_mark_eV": -12.4, "upper_mark_eV": -11.5}, "La 5d": {"electrons_per_atom": 1.3, "centre_eV": -3.21, "lower_mark_eV": -4.2, "upper_mark_eV": -1.8}, "La 4f": {"electrons_per_atom": 0.3, "centre_eV": -2.23, "lower_mark_eV": -3.4, "upper_mark_eV": -1.0}, "Pu 6d": {"electrons_per_atom": 1.5, "centre_eV": -3.5, "lower_mark_eV": -4.2, "upper_mark_eV": -2.5}, "Pu 5f": {"electrons_per_atom": 4.8, "centre_eV": -1.54, "lower_mark_eV": -3.3, "upper_mark_eV": -0.1}, "O 2p": {"electrons_per_atom": 4.9, "centre_eV": -2.66, "lower_mark_eV": -3.9, "upper_mark_eV": -1.4}}, "shares_within_0.3_eV_of_the_valence_band_top_percent": {"Pu 5f": 74, "O 2p": 21, "Ba 5d": 1, "the rest": 3}, "shares_within_0.3_eV_of_the_conduction_band_bottom_percent": {"Pu 5f": 86, "O 2p": 9, "Ba 5d": 1, "Pu 6d": 1, "the rest": 3}, "shares_of_the_highest_filled_state_percent": {"Pu 5f": 71, "O 2p": 24, "Ba 5d": 1, "La 4f": 1, "the rest": 3}, "shares_of_the_lowest_empty_state_percent": {"Pu 5f": 98, "O 2p": 1, "Ba 5d": 1, "the rest": 1}}, "ground_state": {"method": "r²SCAN+U", "program": "dft", "energy_above_hull_meV_per_atom": 30, "magnetic_order": "antiferromagnetic"}, "notes_on_the_results": {"notes": ["The highest energy at which Ba 5p holds most of the states is −11.77 eV, and the next band begins 7.20 eV above that.", "The remaining notes are on the crystal's structure and ground state.", "The crystal's relaxation began in space group Im-3m with 20 atoms in the primitive cell, and didn't keep that symmetry.", "The ground state's moments on plutonium are the spins alone, without the orbital moments that spin–orbit coupling brings. The real moments on plutonium, and their order, may be quite different, or they may vanish.", "The electrons with a U may settle in several states, and this is the lowest that a search found in this cell.", "The ground state's band edges weren't searched for again with spin–orbit coupling, so its gap with that may be too wide."]}, "run_times": {"this_property": ["r²SCAN+U single point with density of states, 2 runs (40 atoms, 3×3×3 k-mesh, 7×7×7 k-mesh for the density of states, spin-polarised): 4.1 to 11 min each on 16 vCPUs.", "Of these, the runs added for the analysis of the shells (methods run: r²SCAN+U) used 66 vCPU-minutes.", "Of these, the runs added for the analysis of the band edges (methods run: r²SCAN+U) used 2.9 vCPU-hours.", "A calculation may also rest on runs that weren't added for it."]}}